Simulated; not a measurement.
{"material": "Sc on Cd₂SeTe(001)", "family": "semiconductors under one contact", "design": {"semiconductor": "Cd2SeTe", "face": "(001)", "contact": "Sc"}, "name": "Sc on Cd₂SeTe(001)", "semiconductor": "Cd2SeTe", "semiconductor_face": "(001)", "contact": "Sc", "contact_structure": "hcp", "contact_space_group": "P6_3/mmc", "spin": "none, so any magnetic order is left out", "terminating_element": null, "segregated_element": null, "method": "Periodic cells of alternating semiconductor and contact, each with two interfaces and its own orientation of the contact, which takes the strain. The learned potential PET-MAD chose each cell's endings and arrangement. Our DFT code then relaxed all but the semiconductor's middle in r²SCAN (PAW, 480 eV). A barrier joins r²SCAN's Fermi level to the bulk's HSE06 band edges through the electrostatic potential in that middle, with spin–orbit coupling in the valence edge. It and the interface energy are means of the cell's two interfaces. The interface energy is against the bulk semiconductor and the strained contact, whose strain energy is the learned potential's, at the chemical potentials given, which are in the middle of any range that is left free, and against the pure element for any added atoms. That with no reservoir has each cell at the potentials that favour it least, of those that the two crystals allow with the difference between the two mixed elements held as given. A relaxation has settled once its forces are under 0.12 eV/Å and the next step promises under 0.03 eV, or once they are under 0.35 eV/Å and two steps have gained under 0.03 eV.", "check_against_measurements": {"summary": "The calculated electron barriers were compared with 84 published values, for cleanly laid metals and a few silicides on 16 semiconductors, and their difference between two semiconductors under one contact was 0.42 eV off (root mean square), or 0.38 eV without two partly finished cases. Diamond, SiC, GaN and ZnO were then set aside, as their barriers had been 0.6 to 1.2 eV off in separate checks of changing the contact, and on the other eleven it was 0.30 eV off, against 0.58 eV for predicting none, with barriers that were 0.16 eV too low on average, and nearly 0.4 eV on ZnS, ZnTe and CdTe. The difference between two contacts on one III–V crystal was worse than predicting none, and so was that between two nitrides or other such compounds on Si or Ge. On Ge, counting a later comparison, six of the seven contacts that were calculated under 0.35 eV measure 0.49 to 0.60. The ordered alloys, InAs, GaSb, AlSb, AlP, BP, BAs, BeTe, CdSe, the polar faces of CdS, compound contacts on any of these but Si and Ge, hole barriers, interface energies and the effect of changing the face are unchecked.", "properties": {"electron barrier": {"bar": "missed, with an error in a change of 0.42 eV, against a bar of 0.40 and 1.50 for predicting no change, once two partly finished cases are counted", "least_change_taken_as_resolved": "0.45 eV"}}, "failed": {"a barrier's change between two contacts on one III–V crystal": "an error in a change of 0.22 eV, against a bar of 0.40 and 0.17 for predicting no change", "a barrier's change between two nitrides or other such compounds on Si or Ge": "an error in a change of 0.36 eV, against a bar of 0.40 and 0.26 for predicting no change"}}, "notes": ["every interface is clean and at 0 K; the search lets the outer 3 to 4 Å of each crystal mix, which for a reactive metal can take up most or all of the contact, as that may be only 11 Å thick", "the search is short and can miss the lowest arrangement, and the barriers have no image lowering or band bending", "the k-mesh is shifted to leave out the zone's centre, so states at a band's very edge aren't sampled; a negative barrier means that the Fermi level lies in the band, and its size is rough", "VASP supplied the band edges' small steps from the k-mesh to the true extrema, and the spin–orbit shift", "the two mixed elements' chemical potentials differ as the energies of formation of CdSe and CdTe do, or as nearly as the contact allows", "Cd₂SeTe is an ordered crystal, which stands for the alloy with equal parts", "a parent compound's calculated gap is 0.2 to 0.4 eV too narrow, so this crystal's is probably narrower than the real alloy's"], "caution": "Some of these results are doubtful; see the notes after them.", "electron_barrier_eV": -0.37, "hole_barrier_eV": 1.47, "hse06_band_gap_eV": 1.1, "interface_energy_J_per_m2": -2.13, "interface_energy_with_no_reservoir_J_per_m2": -1.69, "values_are": "means over the cells", "cells_without_a_result": 0, "barrier_standard_error_eV": 0.16, "barrier_standard_error_is": "from the difference between a cell's two interfaces", "chemical_potentials_against_the_elements_eV": {"Cd": -0.55, "Se": -0.95, "Te": -0.55, "Sc": 0.0}, "cells": [{"contact_face": "(10-11)", "contact_strains_percent": [4.2, -1.6], "area_angstrom2": 60.8, "formula": "Cd24Sc29Se17Te14", "electron_barrier_eV": -0.42, "hole_barrier_eV": 1.52, "interface_energy_J_per_m2": -2.27, "rough_electron_barriers_at_the_semiconductors_upper_and_lower_faces_from_the_field_in_its_middle_eV": [-0.77, -0.08], "depth_of_the_deepest_atom_whose_bonding_differs_from_the_bulks_angstrom": 4.6, "k_mesh": [4, 4, 1], "largest_force_eV_per_angstrom": 0.08, "relaxation_settled": true, "thickest_mixed_layer_angstrom": 3.5, "contact_atoms": 29, "contact_atoms_over_3.6_angstrom_from_the_semiconductors": 9, "structure_from_the_learned_potential": {"lattice_angstrom": [[4.5, 4.501, 0.0], [-9.0, 4.501, 0.0], [-0.525, 1.45, 38.661]], "species": ["Sc", "Sc", "Sc", "Sc", "Sc", "Sc", "Se", "Se", "Te", "Se", "Se", "Sc", "Sc", "Sc", "Cd", "Se", "Cd", "Te", "Cd", "Te", "Cd", "Cd", "Cd", "Se", "Se", "Se", "Cd", "Cd", "Cd", "Te", "Te", "Te", "Cd", "Cd", "Cd", "Se", "Se", "Se", "Cd", "Cd", "Cd", "Te", "Te", "Te", "Cd", "Cd", "Cd", "Se", "Se", "Se", "Cd", "Cd", "Cd", "Te", "Te", "Te", "Cd", "Cd", "Sc", "Sc", "Te", "Se", "Cd", "Te", "Se", "Se", "Sc", "Sc", "Sc", "Sc", "Sc", "Sc", "Sc", "Sc", "Sc", "Sc", "Sc", "Sc", "Sc", "Sc", "Sc", "Sc", "Sc", "Sc"], "cartesian_positions_angstrom": [[-1.549, 2.755, -17.676], [-7.36, 5.806, -17.605], [-4.611, 4.106, -17.259], [1.459, 4.29, -16.942], [-4.112, 7.315, -16.763], [-1.344, 5.688, -16.746], [-0.625, 0.681, -16.4], [-2.712, 3.802, -15.384], [-6.327, 6.629, -15.09], [-2.053, 7.466, -14.819], [0.451, 5.037, -14.54], [-0.28, 2.498, -14.453], [-4.143, 2.899, -13.239], [-1.961, 5.243, -13.13], [-7.493, 4.832, -12.844], [-1.662, 2.73, -12.241], [3.282, 4.114, -12.366], [-4.601, 5.457, -11.94], [1.133, 2.79, -11.23], [-0.656, 6.239, -10.821], [-4.556, 4.274, -9.353], [-0.046, 4.022, -8.985], [0.07, 1.105, -9.054], [-6.74, 4.503, -7.857], [2.354, 4.542, -7.833], [-2.395, 4.465, -7.799], [-2.25, 6.751, -6.324], [-6.75, 6.751, -6.324], [-2.25, 2.25, -6.324], [0.0, 6.751, -4.631], [-4.5, 6.751, -4.631], [0.0, 2.25, -4.631], [-4.5, 4.501, -2.94], [0.0, 0.0, -2.94], [0.0, 4.501, -2.94], [-6.75, 4.501, -1.47], [2.25, 4.501, -1.47], [-2.25, 4.501, -1.47], [-2.25, 6.751, 0.0], [-6.75, 6.751, 0.0], [-2.25, 2.25, 0.0], [0.0, 6.751, 1.693], [-4.5, 6.751, 1.693], [0.0, 2.25, 1.693], [-4.5, 4.501, 3.384], [0.0, 0.0, 3.384], [0.0, 4.501, 3.384], [-6.75, 4.501, 4.854], [2.25, 4.501, 4.854], [-2.25, 4.501, 4.854], [-2.25, 6.751, 6.324], [-6.75, 6.751, 6.324], [-2.25, 2.25, 6.324], [0.036, 6.847, 8.042], [-4.521, 7.054, 8.094], [-0.053, 1.803, 8.18], [-3.145, 4.869, 8.938], [-0.422, 4.472, 9.452], [-2.292, 2.334, 10.056], [-4.319, 8.715, 10.515], [-6.783, 5.932, 11.454], [2.686, 5.085, 11.93], [0.035, 3.647, 12.011], [-3.592, 4.144, 11.824], [-3.806, 7.622, 13.064], [-0.71, 6.038, 13.551], [-5.898, 4.05, 13.561], [0.2, 1.175, 13.743], [1.759, 6.73, 13.87], [-6.27, 7.457, 14.046], [-3.078, 5.44, 14.353], [-0.148, 3.991, 15.021], [-3.657, 8.022, 16.164], [2.555, 5.075, 16.445], [-0.705, 6.64, 16.307], [-5.311, 5.24, 16.632], [0.918, 2.094, 16.841], [-2.418, 3.646, 16.913], [-5.726, 7.591, 18.872], [0.173, 4.587, 18.668], [-2.91, 6.129, 18.791], [-2.874, 9.237, 19.198], [3.149, 6.199, 19.342], [0.014, 7.748, 19.264]]}, "structure_relaxed_in_r2scan": {"lattice_angstrom": [[4.5, 4.501, 0.0], [-9.0, 4.501, 0.0], [-0.367, 1.295, 38.602]], "species": ["Sc", "Sc", "Sc", "Sc", "Sc", "Sc", "Se", "Se", "Te", "Se", "Se", "Sc", "Sc", "Sc", "Cd", "Se", "Cd", "Te", "Cd", "Te", "Cd", "Cd", "Cd", "Se", "Se", "Se", "Cd", "Cd", "Cd", "Te", "Te", "Te", "Cd", "Cd", "Cd", "Se", "Se", "Se", "Cd", "Cd", "Cd", "Te", "Te", "Te", "Cd", "Cd", "Cd", "Se", "Se", "Se", "Cd", "Cd", "Cd", "Te", "Te", "Te", "Cd", "Cd", "Sc", "Sc", "Te", "Se", "Cd", "Te", "Se", "Se", "Sc", "Sc", "Sc", "Sc", "Sc", "Sc", "Sc", "Sc", "Sc", "Sc", "Sc", "Sc", "Sc", "Sc", "Sc", "Sc", "Sc", "Sc"], "cartesian_positions_angstrom": [[-1.645, 2.802, -17.677], [-7.498, 5.88, -17.683], [-4.876, 4.128, -17.061], [1.445, 4.269, -16.966], [-4.008, 7.332, -16.906], [-1.221, 5.623, -16.593], [-0.674, 0.696, -16.361], [-2.775, 3.881, -15.364], [-6.263, 6.532, -15.195], [-2.044, 7.451, -14.759], [0.526, 5.066, -14.481], [-0.212, 2.602, -14.572], [-4.143, 2.93, -13.28], [-1.9, 5.194, -13.134], [-7.335, 4.873, -12.789], [-1.618, 2.676, -12.336], [3.402, 4.115, -12.165], [-4.514, 5.478, -11.87], [1.085, 2.799, -11.274], [-0.594, 6.236, -10.79], [-4.556, 4.228, -9.331], [-0.037, 4.053, -8.986], [0.049, 1.124, -9.069], [-6.757, 4.503, -7.832], [2.364, 4.532, -7.8], [-2.389, 4.464, -7.763], [-2.25, 6.751, -6.324], [-6.75, 6.751, -6.324], [-2.25, 2.25, -6.324], [0.0, 6.751, -4.631], [-4.5, 6.751, -4.631], [0.0, 2.25, -4.631], [-4.5, 4.501, -2.94], [0.0, 0.0, -2.94], [0.0, 4.501, -2.94], [-6.75, 4.501, -1.47], [2.25, 4.501, -1.47], [-2.25, 4.501, -1.47], [-2.25, 6.751, 0.0], [-6.75, 6.751, 0.0], [-2.25, 2.25, 0.0], [0.0, 6.751, 1.693], [-4.5, 6.751, 1.693], [0.0, 2.25, 1.693], [-4.5, 4.501, 3.384], [0.0, 0.0, 3.384], [0.0, 4.501, 3.384], [-6.75, 4.501, 4.854], [2.25, 4.501, 4.854], [-2.25, 4.501, 4.854], [-2.25, 6.751, 6.324], [-6.75, 6.751, 6.324], [-2.25, 2.25, 6.324], [0.035, 6.901, 8.024], [-4.51, 7.061, 8.056], [-0.047, 1.841, 8.114], [-3.024, 4.907, 8.878], [-0.31, 4.531, 9.485], [-2.218, 2.424, 10.053], [-4.372, 8.593, 10.612], [-6.84, 5.914, 11.402], [2.639, 5.092, 11.888], [-0.108, 3.623, 12.091], [-3.62, 4.176, 11.796], [-3.821, 7.623, 13.068], [-0.697, 6.035, 13.56], [-5.918, 4.065, 13.606], [0.184, 1.194, 13.739], [1.749, 6.761, 13.847], [-6.308, 7.507, 13.979], [-3.053, 5.428, 14.334], [-0.167, 3.976, 15.106], [-3.72, 8.0, 16.068], [2.573, 5.14, 16.412], [-0.785, 6.7, 16.312], [-5.308, 5.247, 16.616], [1.014, 2.085, 16.803], [-2.496, 3.705, 16.952], [-5.704, 7.622, 18.82], [0.176, 4.57, 18.581], [-2.963, 6.17, 18.892], [-2.808, 9.216, 19.092], [3.207, 6.163, 19.287], [-0.004, 7.674, 19.28]]}}, {"contact_face": "(10-10)", "contact_strains_percent": [0.8, -3.0], "area_angstrom2": 101.3, "formula": "Cd39Sc54Se27Te21", "electron_barrier_eV": -0.32, "hole_barrier_eV": 1.41, "interface_energy_J_per_m2": -2.11, "rough_electron_barriers_at_the_semiconductors_upper_and_lower_faces_from_the_field_in_its_middle_eV": [-0.55, -0.09], "depth_of_the_deepest_atom_whose_bonding_differs_from_the_bulks_angstrom": 4.7, "k_mesh": [4, 4, 1], "largest_force_eV_per_angstrom": 0.075, "relaxation_settled": true, "thickest_mixed_layer_angstrom": 5.1, "contact_atoms": 54, "contact_atoms_over_3.6_angstrom_from_the_semiconductors": 17, "structure_from_the_learned_potential": {"lattice_angstrom": [[-9.0, 4.501, 0.0], [-4.5, -9.002, 0.0], [-2.52, 0.345, 38.93]], "species": ["Sc", "Sc", "Sc", "Sc", "Sc", "Sc", "Se", "Se", "Se", "Sc", "Sc", "Sc", "Sc", "Sc", "Sc", "Sc", "Cd", "Se", "Se", "Te", "Se", "Cd", "Sc", "Sc", "Cd", "Sc", "Sc", "Sc", "Cd", "Te", "Te", "Te", "Te", "Cd", "Cd", "Cd", "Cd", "Cd", "Se", "Se", "Se", "Se", "Se", "Cd", "Cd", "Cd", "Cd", "Cd", "Te", "Te", "Te", "Te", "Te", "Cd", "Cd", "Cd", "Cd", "Cd", "Se", "Se", "Se", "Se", "Se", "Cd", "Cd", "Cd", "Cd", "Cd", "Te", "Te", "Te", "Te", "Te", "Cd", "Cd", "Cd", "Cd", "Cd", "Se", "Se", "Se", "Se", "Se", "Cd", "Cd", "Cd", "Cd", "Cd", "Te", "Te", "Te", "Te", "Te", "Cd", "Cd", "Cd", "Cd", "Sc", "Cd", "Sc", "Se", "Sc", "Se", "Se", "Te", "Sc", "Sc", "Sc", "Se", "Se", "Se", "Sc", "Sc", "Sc", "Sc", "Sc", "Sc", "Sc", "Sc", "Sc", "Sc", "Sc", "Sc", "Sc", "Sc", "Sc", "Sc", "Sc", "Sc", "Sc", "Sc", "Sc", "Sc", "Sc", "Sc", "Sc", "Sc", "Sc", "Sc", "Sc", "Sc"], "cartesian_positions_angstrom": [[-8.958, -6.488, -18.038], [-9.961, -0.414, -18.198], [-3.828, -3.78, -17.987], [-6.94, -2.126, -17.914], [-6.18, -8.005, -17.889], [-12.332, -5.022, -17.678], [-9.036, -2.074, -16.267], [-4.848, -1.991, -16.289], [-6.508, 2.265, -16.196], [-11.735, -2.036, -16.104], [-6.091, -5.369, -16.139], [-2.146, -1.739, -16.106], [-8.513, 0.605, -15.664], [-9.28, -4.753, -15.526], [-4.602, 0.622, -15.525], [-5.128, -8.286, -14.749], [-2.225, -4.225, -14.338], [-7.162, -4.0, -13.907], [-2.924, -0.289, -13.665], [-11.336, -3.813, -13.678], [-6.744, -0.281, -13.661], [-9.606, 2.362, -13.532], [-8.92, -1.952, -13.551], [-4.806, -2.343, -13.592], [-4.454, -5.565, -13.614], [-7.472, -6.569, -13.312], [-6.604, 2.333, -13.112], [-2.154, -4.054, -10.916], [-5.02, -7.22, -11.504], [-9.101, -6.724, -10.985], [-8.914, 2.372, -10.787], [-9.589, -2.043, -10.806], [-4.613, -2.613, -10.754], [-4.34, -0.116, -9.419], [-9.073, -4.46, -9.25], [-4.69, -5.362, -9.276], [-8.628, 0.002, -9.125], [-4.511, -8.497, -9.132], [-11.281, -4.499, -7.769], [-11.222, 0.065, -8.016], [-6.819, -4.52, -7.83], [-6.494, -0.004, -7.747], [-2.26, -0.006, -7.776], [-6.75, 2.25, -6.324], [-11.251, -2.25, -6.324], [-6.75, -6.751, -6.324], [-6.75, -2.25, -6.324], [-2.25, -2.25, -6.324], [-4.5, 2.25, -4.631], [-9.0, -2.25, -4.631], [-4.5, -6.751, -4.631], [-4.5, -2.25, -4.631], [-9.0, 2.25, -4.631], [-9.0, -4.501, -2.94], [-9.0, 0.0, -2.94], [-4.5, -4.501, -2.94], [-4.5, 0.0, -2.94], [0.0, 0.0, -2.94], [-11.251, -4.501, -1.47], [-11.251, 0.0, -1.47], [-6.75, -4.501, -1.47], [-6.75, 0.0, -1.47], [-2.25, 0.0, -1.47], [-6.75, 2.25, 0.0], [-11.251, -2.25, 0.0], [-6.75, -6.751, 0.0], [-6.75, -2.25, 0.0], [-2.25, -2.25, 0.0], [-4.5, 2.25, 1.693], [-9.0, -2.25, 1.693], [-4.5, -6.751, 1.693], [-4.5, -2.25, 1.693], [-9.0, 2.25, 1.693], [-9.0, -4.501, 3.384], [-9.0, 0.0, 3.384], [-4.5, -4.501, 3.384], [-4.5, 0.0, 3.384], [0.0, 0.0, 3.384], [-11.251, -4.501, 4.854], [-11.251, 0.0, 4.854], [-6.75, -4.501, 4.854], [-6.75, 0.0, 4.854], [-2.25, 0.0, 4.854], [-6.75, 2.25, 6.324], [-11.251, -2.25, 6.324], [-6.75, -6.751, 6.324], [-6.75, -2.25, 6.324], [-2.25, -2.25, 6.324], [-4.664, 2.27, 8.263], [-9.009, -2.015, 8.031], [-4.526, -6.766, 7.963], [-4.455, -2.265, 8.061], [-8.927, 1.952, 8.2], [-2.839, -4.629, 9.234], [-3.252, 0.064, 9.428], [-8.138, -4.321, 9.383], [-0.509, -0.105, 9.49], [-9.135, -0.138, 10.256], [-5.531, -4.944, 10.164], [-4.378, -2.173, 11.013], [-6.757, -0.884, 11.227], [-5.258, 1.289, 11.226], [-1.808, -2.57, 11.848], [-4.517, -7.348, 11.971], [-9.98, -2.792, 12.046], [-7.236, -3.406, 12.158], [-2.874, -5.135, 12.221], [-2.176, 0.155, 12.198], [-7.889, -6.309, 12.413], [-6.901, 2.379, 13.018], [-4.888, -3.804, 13.293], [-6.75, -0.254, 14.03], [-9.653, 1.48, 14.207], [-5.892, -6.175, 14.172], [-12.115, -3.358, 14.216], [-3.621, -1.706, 14.324], [-9.188, -4.751, 14.214], [-9.458, -1.689, 14.945], [-4.093, 1.26, 14.918], [-6.523, -3.164, 15.336], [-3.278, -4.758, 15.37], [-1.216, -0.156, 15.483], [-7.169, 2.773, 15.563], [-10.537, -3.872, 17.049], [-8.314, 0.463, 17.102], [-7.587, -5.53, 16.982], [-5.258, -0.888, 16.99], [-4.53, -6.938, 17.099], [-2.231, -2.488, 17.153], [-5.66, 1.984, 18.121], [-7.878, -2.443, 18.107], [-2.681, 0.537, 18.121], [-4.965, -3.937, 18.025], [-8.69, 3.587, 18.238], [-10.888, -0.98, 18.17], [-9.052, -4.672, 19.756], [-6.702, -0.326, 20.14], [-6.134, -6.258, 19.894], [-3.787, -1.653, 19.873], [-12.163, -3.15, 20.188], [-9.717, 1.327, 20.109]]}, "structure_relaxed_in_r2scan": {"lattice_angstrom": [[-9.0, 4.501, 0.0], [-4.5, -9.002, 0.0], [-2.527, 0.349, 38.943]], "species": ["Sc", "Sc", "Sc", "Sc", "Sc", "Sc", "Se", "Se", "Se", "Sc", "Sc", "Sc", "Sc", "Sc", "Sc", "Sc", "Cd", "Se", "Se", "Te", "Se", "Cd", "Sc", "Sc", "Cd", "Sc", "Sc", "Sc", "Cd", "Te", "Te", "Te", "Te", "Cd", "Cd", "Cd", "Cd", "Cd", "Se", "Se", "Se", "Se", "Se", "Cd", "Cd", "Cd", "Cd", "Cd", "Te", "Te", "Te", "Te", "Te", "Cd", "Cd", "Cd", "Cd", "Cd", "Se", "Se", "Se", "Se", "Se", "Cd", "Cd", "Cd", "Cd", "Cd", "Te", "Te", "Te", "Te", "Te", "Cd", "Cd", "Cd", "Cd", "Cd", "Se", "Se", "Se", "Se", "Se", "Cd", "Cd", "Cd", "Cd", "Cd", "Te", "Te", "Te", "Te", "Te", "Cd", "Cd", "Cd", "Cd", "Sc", "Cd", "Sc", "Se", "Sc", "Se", "Se", "Te", "Sc", "Sc", "Sc", "Se", "Se", "Se", "Sc", "Sc", "Sc", "Sc", "Sc", "Sc", "Sc", "Sc", "Sc", "Sc", "Sc", "Sc", "Sc", "Sc", "Sc", "Sc", "Sc", "Sc", "Sc", "Sc", "Sc", "Sc", "Sc", "Sc", "Sc", "Sc", "Sc", "Sc", "Sc", "Sc"], "cartesian_positions_angstrom": [[-8.941, -6.501, -18.016], [-9.932, -0.395, -18.191], [-3.837, -3.781, -17.98], [-6.945, -2.116, -17.922], [-6.165, -8.024, -17.892], [-12.344, -4.994, -17.701], [-9.024, -2.055, -16.265], [-4.843, -2.02, -16.275], [-6.509, 2.342, -16.166], [-11.735, -2.048, -16.069], [-6.068, -5.386, -16.19], [-2.131, -1.803, -16.084], [-8.472, 0.613, -15.65], [-9.3, -4.719, -15.501], [-4.685, 0.594, -15.534], [-5.078, -8.334, -14.723], [-2.213, -4.261, -14.296], [-7.145, -3.99, -13.923], [-2.916, -0.259, -13.694], [-11.329, -3.813, -13.632], [-6.736, -0.286, -13.686], [-9.68, 2.332, -13.488], [-8.933, -1.921, -13.528], [-4.725, -2.369, -13.609], [-4.481, -5.576, -13.609], [-7.459, -6.58, -13.333], [-6.646, 2.336, -13.103], [-2.252, -4.133, -11.212], [-5.073, -7.165, -11.447], [-9.095, -6.688, -10.992], [-8.907, 2.32, -10.796], [-9.594, -2.058, -10.78], [-4.568, -2.522, -10.762], [-4.342, -0.071, -9.404], [-9.061, -4.47, -9.212], [-4.596, -5.295, -9.318], [-8.746, 0.018, -9.058], [-4.527, -8.568, -9.179], [-11.288, -4.502, -7.753], [-11.217, 0.036, -7.876], [-6.787, -4.518, -7.822], [-6.533, 0.0, -7.746], [-2.265, 0.003, -7.743], [-6.75, 2.25, -6.324], [-11.251, -2.25, -6.324], [-6.75, -6.751, -6.324], [-6.75, -2.25, -6.324], [-2.25, -2.25, -6.324], [-4.5, 2.25, -4.631], [-9.0, -2.25, -4.631], [-4.5, -6.751, -4.631], [-4.5, -2.25, -4.631], [-9.0, 2.25, -4.631], [-9.0, -4.501, -2.94], [-9.0, 0.0, -2.94], [-4.5, -4.501, -2.94], [-4.5, 0.0, -2.94], [0.0, 0.0, -2.94], [-11.251, -4.501, -1.47], [-11.251, 0.0, -1.47], [-6.75, -4.501, -1.47], [-6.75, 0.0, -1.47], [-2.25, 0.0, -1.47], [-6.75, 2.25, 0.0], [-11.251, -2.25, 0.0], [-6.75, -6.751, 0.0], [-6.75, -2.25, 0.0], [-2.25, -2.25, 0.0], [-4.5, 2.25, 1.693], [-9.0, -2.25, 1.693], [-4.5, -6.751, 1.693], [-4.5, -2.25, 1.693], [-9.0, 2.25, 1.693], [-9.0, -4.501, 3.384], [-9.0, 0.0, 3.384], [-4.5, -4.501, 3.384], [-4.5, 0.0, 3.384], [0.0, 0.0, 3.384], [-11.251, -4.501, 4.854], [-11.251, 0.0, 4.854], [-6.75, -4.501, 4.854], [-6.75, 0.0, 4.854], [-2.25, 0.0, 4.854], [-6.75, 2.25, 6.324], [-11.251, -2.25, 6.324], [-6.75, -6.751, 6.324], [-6.75, -2.25, 6.324], [-2.25, -2.25, 6.324], [-4.622, 2.278, 8.185], [-9.015, -2.004, 8.015], [-4.51, -6.736, 7.932], [-4.454, -2.274, 8.028], [-8.922, 1.936, 8.187], [-2.815, -4.629, 9.235], [-3.31, 0.054, 9.456], [-8.165, -4.318, 9.397], [-0.583, -0.1, 9.455], [-9.126, -0.153, 10.362], [-5.508, -4.912, 10.138], [-4.369, -2.195, 11.006], [-6.73, -0.918, 11.241], [-5.272, 1.28, 11.278], [-1.801, -2.546, 11.828], [-4.514, -7.285, 11.905], [-9.972, -2.753, 12.008], [-7.254, -3.433, 12.109], [-2.899, -5.079, 12.212], [-2.128, 0.163, 12.177], [-7.883, -6.296, 12.382], [-6.865, 2.414, 13.057], [-4.91, -3.762, 13.343], [-6.755, -0.249, 14.007], [-9.652, 1.518, 14.195], [-5.883, -6.191, 14.153], [-12.166, -3.431, 14.134], [-3.595, -1.696, 14.329], [-9.199, -4.741, 14.166], [-9.483, -1.68, 14.884], [-4.089, 1.271, 14.87], [-6.554, -3.163, 15.361], [-3.255, -4.756, 15.391], [-1.219, -0.122, 15.515], [-7.184, 2.766, 15.605], [-10.532, -3.838, 17.022], [-8.329, 0.437, 17.096], [-7.625, -5.561, 16.972], [-5.229, -0.864, 16.973], [-4.527, -6.91, 17.109], [-2.233, -2.51, 17.185], [-5.694, 1.956, 18.176], [-7.851, -2.438, 18.099], [-2.669, 0.544, 18.14], [-4.997, -3.936, 18.03], [-8.673, 3.615, 18.276], [-10.898, -0.985, 18.215], [-9.065, -4.654, 19.718], [-6.716, -0.352, 20.174], [-6.162, -6.253, 19.897], [-3.786, -1.636, 19.872], [-12.184, -3.132, 20.22], [-9.676, 1.327, 20.147]]}}, {"contact_face": "(10-10)", "contact_strains_percent": [2.3, -4.4], "area_angstrom2": 101.3, "formula": "Cd40Sc57Se28Te21", "electron_barrier_eV": -0.37, "hole_barrier_eV": 1.46, "interface_energy_J_per_m2": -2.0, "rough_electron_barriers_at_the_semiconductors_upper_and_lower_faces_from_the_field_in_its_middle_eV": [-0.6, -0.14], "depth_of_the_deepest_atom_whose_bonding_differs_from_the_bulks_angstrom": 4.6, "k_mesh": [4, 2, 1], "largest_force_eV_per_angstrom": 0.088, "relaxation_settled": true, "thickest_mixed_layer_angstrom": 4.2, "contact_atoms": 57, "contact_atoms_over_3.6_angstrom_from_the_semiconductors": 21, "structure_from_the_learned_potential": {"lattice_angstrom": [[4.5, 4.501, 0.0], [-13.501, 9.002, 0.0], [5.527, -3.913, 40.353]], "species": ["Sc", "Sc", "Sc", "Sc", "Sc", "Sc", "Se", "Cd", "Sc", "Sc", "Sc", "Se", "Se", "Sc", "Te", "Sc", "Sc", "Se", "Se", "Sc", "Cd", "Se", "Cd", "Sc", "Cd", "Sc", "Cd", "Te", "Te", "Te", "Te", "Te", "Cd", "Cd", "Cd", "Cd", "Cd", "Se", "Se", "Se", "Se", "Se", "Cd", "Cd", "Cd", "Cd", "Cd", "Te", "Te", "Te", "Te", "Te", "Cd", "Cd", "Cd", "Cd", "Cd", "Se", "Se", "Se", "Se", "Se", "Cd", "Cd", "Cd", "Cd", "Cd", "Te", "Te", "Te", "Te", "Te", "Cd", "Cd", "Cd", "Cd", "Cd", "Se", "Se", "Se", "Se", "Se", "Cd", "Cd", "Cd", "Cd", "Cd", "Te", "Te", "Te", "Te", "Te", "Cd", "Cd", "Cd", "Cd", "Sc", "Cd", "Sc", "Sc", "Se", "Se", "Se", "Se", "Sc", "Sc", "Sc", "Sc", "Se", "Sc", "Sc", "Sc", "Se", "Sc", "Sc", "Se", "Sc", "Sc", "Sc", "Sc", "Sc", "Sc", "Sc", "Sc", "Sc", "Sc", "Sc", "Sc", "Sc", "Sc", "Sc", "Sc", "Sc", "Sc", "Sc", "Sc", "Sc", "Sc", "Sc", "Sc", "Sc", "Sc", "Sc", "Sc", "Sc", "Sc"], "cartesian_positions_angstrom": [[-8.382, 11.336, -18.104], [-4.226, 7.716, -17.924], [-0.636, 4.102, -18.024], [-6.514, 5.502, -17.832], [-2.826, 1.823, -17.842], [-10.892, 9.376, -17.771], [-8.582, 8.32, -16.886], [-0.842, 7.007, -16.222], [-0.307, 0.42, -16.124], [1.578, 2.977, -15.867], [-6.355, 9.464, -15.777], [-7.438, 11.994, -15.779], [-1.194, 2.937, -15.63], [-3.13, 4.823, -15.856], [-5.37, 6.716, -15.359], [-2.994, 8.488, -14.951], [-9.818, 8.358, -14.492], [-4.491, 10.371, -14.081], [2.669, 4.35, -13.9], [-8.935, 11.51, -13.575], [-4.92, 3.999, -13.501], [-7.61, 9.203, -13.352], [-11.784, 10.122, -13.259], [-2.244, 2.373, -13.159], [-2.254, 5.836, -13.136], [-6.902, 6.74, -12.717], [-11.12, 7.522, -11.814], [-0.11, 2.32, -11.261], [0.102, 6.596, -11.227], [-4.487, 6.725, -11.166], [-9.302, 11.32, -10.76], [-8.762, 6.743, -10.521], [-4.48, 4.407, -9.467], [-0.011, 4.449, -9.323], [-0.131, 0.228, -9.309], [-4.435, 8.761, -9.196], [-8.972, 9.12, -9.039], [-11.355, 9.027, -7.819], [-6.643, 4.455, -7.838], [-6.67, 9.003, -7.742], [2.177, 4.521, -7.805], [-2.271, 4.487, -7.891], [-6.75, 11.252, -6.324], [-2.25, 6.751, -6.324], [-6.75, 6.751, -6.324], [-11.251, 11.252, -6.324], [-2.25, 2.25, -6.324], [-9.0, 6.751, -4.631], [0.0, 6.751, -4.631], [-4.5, 6.751, -4.631], [-9.0, 11.252, -4.631], [0.0, 2.25, -4.631], [-9.0, 9.002, -2.94], [-4.5, 4.501, -2.94], [-4.5, 9.002, -2.94], [0.0, 0.0, -2.94], [0.0, 4.501, -2.94], [-11.251, 9.002, -1.47], [-6.75, 4.501, -1.47], [-6.75, 9.002, -1.47], [2.25, 4.501, -1.47], [-2.25, 4.501, -1.47], [-6.75, 11.252, 0.0], [-2.25, 6.751, 0.0], [-6.75, 6.751, 0.0], [-11.251, 11.252, 0.0], [-2.25, 2.25, 0.0], [-9.0, 6.751, 1.693], [0.0, 6.751, 1.693], [-4.5, 6.751, 1.693], [-9.0, 11.252, 1.693], [0.0, 2.25, 1.693], [-9.0, 9.002, 3.384], [-4.5, 4.501, 3.384], [-4.5, 9.002, 3.384], [0.0, 0.0, 3.384], [0.0, 4.501, 3.384], [-11.251, 9.002, 4.854], [-6.75, 4.501, 4.854], [-6.75, 9.002, 4.854], [2.25, 4.501, 4.854], [-2.25, 4.501, 4.854], [-6.75, 11.252, 6.324], [-2.25, 6.751, 6.324], [-6.75, 6.751, 6.324], [-11.251, 11.252, 6.324], [-2.25, 2.25, 6.324], [-9.02, 6.409, 8.068], [-0.021, 6.676, 8.179], [-4.519, 6.823, 7.985], [-8.984, 11.628, 8.033], [0.031, 2.503, 8.039], [-9.702, 8.994, 8.699], [-12.24, 9.346, 9.742], [-4.765, 4.581, 9.575], [-4.877, 8.647, 10.137], [-0.305, 5.486, 10.766], [0.405, 2.728, 10.962], [-6.435, 11.357, 10.75], [-9.931, 11.329, 10.882], [-8.308, 9.236, 11.283], [-2.852, 5.263, 11.514], [2.691, 5.048, 11.322], [-6.548, 4.882, 11.664], [-6.69, 7.516, 12.39], [-12.834, 9.256, 12.728], [-1.99, 2.983, 12.648], [-4.515, 9.743, 12.84], [0.042, 6.601, 13.099], [1.449, 4.167, 13.541], [-2.565, 7.272, 13.486], [-4.698, 5.038, 13.658], [-10.434, 10.937, 13.457], [-9.733, 8.186, 13.569], [-7.5, 10.578, 13.592], [-0.24, 2.528, 14.606], [-5.495, 8.273, 15.325], [-7.773, 6.164, 15.465], [0.323, 6.944, 15.701], [-1.883, 4.657, 15.66], [-11.66, 9.905, 15.706], [-9.385, 12.132, 15.713], [-2.606, 7.65, 16.61], [-6.318, 11.41, 16.486], [-1.284, 1.479, 16.757], [-4.833, 5.359, 16.712], [-8.543, 9.147, 16.586], [1.047, 3.831, 16.801], [-4.49, 9.492, 18.368], [-12.752, 8.754, 18.49], [-2.972, 3.488, 18.538], [-6.74, 7.252, 18.393], [-10.478, 11.006, 18.501], [-0.751, 5.772, 18.51], [-6.014, 4.198, 19.573], [-9.716, 8.001, 19.469], [0.024, 2.698, 19.594], [-3.84, 6.484, 19.49], [-7.451, 10.274, 19.506], [2.227, 5.007, 19.668], [-7.944, 6.131, 21.162], [-11.556, 9.815, 21.258], [-1.693, 4.642, 21.262], [-5.669, 8.433, 21.415], [-9.323, 12.109, 21.367], [0.417, 6.91, 21.565]]}, "structure_relaxed_in_r2scan": {"lattice_angstrom": [[4.5, 4.501, 0.0], [-13.501, 9.002, 0.0], [5.517, -3.884, 40.337]], "species": ["Sc", "Sc", "Sc", "Sc", "Sc", "Sc", "Se", "Cd", "Sc", "Sc", "Sc", "Se", "Se", "Sc", "Te", "Sc", "Sc", "Se", "Se", "Sc", "Cd", "Se", "Cd", "Sc", "Cd", "Sc", "Cd", "Te", "Te", "Te", "Te", "Te", "Cd", "Cd", "Cd", "Cd", "Cd", "Se", "Se", "Se", "Se", "Se", "Cd", "Cd", "Cd", "Cd", "Cd", "Te", "Te", "Te", "Te", "Te", "Cd", "Cd", "Cd", "Cd", "Cd", "Se", "Se", "Se", "Se", "Se", "Cd", "Cd", "Cd", "Cd", "Cd", "Te", "Te", "Te", "Te", "Te", "Cd", "Cd", "Cd", "Cd", "Cd", "Se", "Se", "Se", "Se", "Se", "Cd", "Cd", "Cd", "Cd", "Cd", "Te", "Te", "Te", "Te", "Te", "Cd", "Cd", "Cd", "Cd", "Sc", "Cd", "Sc", "Sc", "Se", "Se", "Se", "Se", "Sc", "Sc", "Sc", "Sc", "Se", "Sc", "Sc", "Sc", "Se", "Sc", "Sc", "Se", "Sc", "Sc", "Sc", "Sc", "Sc", "Sc", "Sc", "Sc", "Sc", "Sc", "Sc", "Sc", "Sc", "Sc", "Sc", "Sc", "Sc", "Sc", "Sc", "Sc", "Sc", "Sc", "Sc", "Sc", "Sc", "Sc", "Sc", "Sc", "Sc", "Sc"], "cartesian_positions_angstrom": [[-8.38, 11.271, -18.074], [-4.19, 7.724, -17.911], [-0.639, 4.064, -18.011], [-6.462, 5.451, -17.839], [-2.853, 1.813, -17.795], [-10.886, 9.304, -17.764], [-8.543, 8.335, -16.902], [-0.864, 6.96, -16.16], [-0.348, 0.381, -16.144], [1.574, 2.94, -15.826], [-6.33, 9.49, -15.771], [-7.428, 12.014, -15.767], [-1.203, 2.928, -15.602], [-3.16, 4.813, -15.902], [-5.373, 6.71, -15.371], [-3.021, 8.513, -14.93], [-9.794, 8.387, -14.542], [-4.483, 10.411, -14.085], [2.66, 4.321, -13.87], [-8.904, 11.516, -13.612], [-5.018, 4.097, -13.39], [-7.614, 9.212, -13.338], [-11.807, 10.101, -13.269], [-2.244, 2.336, -13.198], [-2.178, 5.844, -13.217], [-6.902, 6.744, -12.74], [-11.113, 7.524, -11.829], [-0.107, 2.313, -11.237], [0.109, 6.613, -11.202], [-4.449, 6.712, -11.161], [-9.335, 11.314, -10.745], [-8.775, 6.751, -10.495], [-4.477, 4.422, -9.458], [-0.004, 4.452, -9.331], [-0.13, 0.206, -9.318], [-4.435, 8.764, -9.219], [-8.958, 9.125, -9.042], [-11.354, 9.028, -7.791], [-6.642, 4.458, -7.81], [-6.659, 9.006, -7.714], [2.179, 4.523, -7.776], [-2.261, 4.489, -7.862], [-6.75, 11.252, -6.324], [-2.25, 6.751, -6.324], [-6.75, 6.751, -6.324], [-11.251, 11.252, -6.324], [-2.25, 2.25, -6.324], [-9.0, 6.751, -4.631], [0.0, 6.751, -4.631], [-4.5, 6.751, -4.631], [-9.0, 11.252, -4.631], [0.0, 2.25, -4.631], [-9.0, 9.002, -2.94], [-4.5, 4.501, -2.94], [-4.5, 9.002, -2.94], [0.0, 0.0, -2.94], [0.0, 4.501, -2.94], [-11.251, 9.002, -1.47], [-6.75, 4.501, -1.47], [-6.75, 9.002, -1.47], [2.25, 4.501, -1.47], [-2.25, 4.501, -1.47], [-6.75, 11.252, 0.0], [-2.25, 6.751, 0.0], [-6.75, 6.751, 0.0], [-11.251, 11.252, 0.0], [-2.25, 2.25, 0.0], [-9.0, 6.751, 1.693], [0.0, 6.751, 1.693], [-4.5, 6.751, 1.693], [-9.0, 11.252, 1.693], [0.0, 2.25, 1.693], [-9.0, 9.002, 3.384], [-4.5, 4.501, 3.384], [-4.5, 9.002, 3.384], [0.0, 0.0, 3.384], [0.0, 4.501, 3.384], [-11.251, 9.002, 4.854], [-6.75, 4.501, 4.854], [-6.75, 9.002, 4.854], [2.25, 4.501, 4.854], [-2.25, 4.501, 4.854], [-6.75, 11.252, 6.324], [-2.25, 6.751, 6.324], [-6.75, 6.751, 6.324], [-11.251, 11.252, 6.324], [-2.25, 2.25, 6.324], [-9.0, 6.424, 8.024], [-0.024, 6.684, 8.134], [-4.513, 6.851, 7.972], [-8.97, 11.607, 8.022], [0.016, 2.511, 8.046], [-9.784, 8.99, 8.758], [-12.305, 9.315, 9.813], [-4.715, 4.576, 9.55], [-4.848, 8.662, 10.146], [-0.232, 5.492, 10.768], [0.41, 2.714, 10.986], [-6.486, 11.334, 10.752], [-9.959, 11.306, 10.907], [-8.296, 9.225, 11.291], [-2.829, 5.239, 11.448], [2.624, 5.055, 11.243], [-6.546, 4.886, 11.585], [-6.606, 7.55, 12.399], [-12.867, 9.255, 12.751], [-2.048, 2.986, 12.635], [-4.448, 9.781, 12.839], [-0.008, 6.587, 13.096], [1.488, 4.192, 13.624], [-2.62, 7.232, 13.402], [-4.752, 5.03, 13.69], [-10.466, 10.9, 13.451], [-9.7, 8.245, 13.579], [-7.482, 10.636, 13.585], [-0.267, 2.557, 14.589], [-5.511, 8.26, 15.304], [-7.772, 6.179, 15.441], [0.34, 6.92, 15.68], [-1.899, 4.653, 15.607], [-11.657, 9.864, 15.702], [-9.392, 12.089, 15.716], [-2.627, 7.667, 16.546], [-6.312, 11.393, 16.476], [-1.33, 1.4, 16.699], [-4.833, 5.364, 16.743], [-8.536, 9.136, 16.593], [1.016, 3.796, 16.787], [-4.477, 9.48, 18.346], [-12.757, 8.757, 18.476], [-2.938, 3.472, 18.494], [-6.741, 7.252, 18.388], [-10.47, 10.99, 18.51], [-0.79, 5.806, 18.458], [-6.005, 4.184, 19.571], [-9.707, 7.987, 19.459], [0.032, 2.68, 19.56], [-3.88, 6.492, 19.496], [-7.437, 10.28, 19.529], [2.209, 4.996, 19.67], [-7.969, 6.142, 21.133], [-11.544, 9.815, 21.223], [-1.627, 4.649, 21.217], [-5.676, 8.457, 21.431], [-9.326, 12.11, 21.381], [0.469, 6.918, 21.594]]}}], "notes_on_the_results": {"notes": ["in cells 1, 2 and 3 the two interfaces together are rich in the semiconductor's anions, as the search could choose among a face's endings and add atoms; a real contact with fewer to draw on could have another barrier", "at electron barriers under 0.14 eV the Fermi level is inside r²SCAN's own conduction band, whose electrons may hold the barrier up", "in all of its cells the two crystals have mixed, so the interface isn't abrupt: the barrier there is that of the mixed layer found, and not of the contact's own crystal and face, and the interface energy includes the heat of that reaction, as far as this thin cell and short search let it go", "the search could add or remove atoms at the chemical potentials given, as if from a reservoir, and the interface energy includes what that gained; had the two crystals been their only source, with pure elements left over or the alloy's proportions shifted, the same cells would give −1.69 J/m², or less if those elements reacted in turn", "along (001) this ordered alloy is a stack of pure planes, and the search tried only three of each face's four endings, so which parent compound's layer meets the contact, and a surplus of up to a plane, may come from that limit or from only a slight preference"]}, "run_times": ["structure search with the learned potential PET-MAD, 3 runs (84 to 146 atoms): 380 to 876 s each on 16 vCPUs (AMD EPYC, Intel Xeon).", "r²SCAN relaxation in our DFT code, 3 runs (84 to 146 atoms): 126 to 386 s each on 16 vCPUs (AMD EPYC, Intel Xeon).", "r²SCAN single point in our DFT code (84 atoms): 632 s on 16 vCPUs (AMD EPYC).", "r²SCAN single point in our DFT code, 2 runs (141 to 146 atoms): 207 to 476 s each on 60 vCPUs (AMD EPYC, Intel Xeon)."]}